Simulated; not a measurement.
{"formula": "MnSc2PuO8", "space_group": "Cmmm", "property": "magnetic ground state among collinear orders", "method": {"name": "r²SCAN", "program": "dft", "known_error": "On compounds of Ce, Yb and the actinides in our tests, it told rightly whether a magnet has a net moment or is an antiferromagnet in 29 of 41, and gave moments to 30 of 43 that have no magnetic order."}, "notes": ["The moments are spins alone, and a site's is that within a sphere whose radius is about 0.4 of its atom's shortest bond.", "A label such as O2 counts that element's sites, in the structure's order.", "The values with spin–orbit coupling rest on a further run, with no atom moved and the spins started along c. All the others leave it out. A small change in an actinide's spin doesn't show that the coupling matters little.", "A partly filled 5f shell has several states in r²SCAN, and a calculation can end in one that is up to 0.1 eV per atom above the lowest, with another gap and another ranking of the magnetic orders.", "The moments on plutonium are the spins alone, without the orbital moment, which opposes the spin and is usually as large or larger. The real moments on plutonium, and their order, may be quite different, or they may vanish.", "r²SCAN puts the filled 5f levels of plutonium too high and the empty ones too low, so the real gap may be much wider than r²SCAN's, as it was by 1.5 to 2 eV in our tests of three dioxides."], "caution": "Some of these results are doubtful; see the notes after them.", "values": {"magnetic_order": "ferromagnetic", "kind_of_order_is_decided_in_this_method": true, "net_moment_μB_per_formula_unit": 5.0, "magnetisation_T": 0.41, "site_moments_μB": {"Mn": 2.48, "Pu": 2.15, "O2": -0.08, "O3": -0.08}, "with_spin_orbit": {"sizes_of_spin_moments_μB": {"Mn": 2.49, "Pu": 1.99}, "net_spin_moment_μB_per_formula_unit": 4.89}, "without_it_on_the_same_k_points": {"sizes_of_spin_moments_μB": {"Mn": 2.48, "Pu": 2.15}, "net_spin_moment_μB_per_formula_unit": 5.0}, "list_of_orders": [{"order": "parallel spins", "energy_meV_per_magnetic_atom": 0}, {"order": "spins opposed in none of the Mn–Pu pairs at 3.12 Å, half of the Mn–Mn pairs at 4.76 Å and none at 6.85 Å", "energy_meV_per_magnetic_atom": 1.8}, {"order": "spins opposed in none of the Mn–Pu pairs at 3.12 Å, half of the Mn–Mn pairs at 4.76 Å and all at 6.85 Å", "energy_meV_per_magnetic_atom": 1.8}, {"order": "spins opposed in all of the Mn–Pu pairs at 3.12 Å, all of the Mn–Mn pairs at 4.76 Å and none at 6.85 Å", "energy_meV_per_magnetic_atom": 64}, {"order": "Mn opposed to Pu (spins opposed in all of the Mn–Pu pairs at 3.12 Å, none of the Mn–Mn pairs at 4.76 Å and none at 6.85 Å)", "energy_meV_per_magnetic_atom": 68}]}, "structure": {"cell": {"a": 6.572, "b": 6.77, "c": 6.348}, "sites": [["Mn", "2a", 0, 0, 0], ["Sc", "4l", 0, 0.5, 0.231], ["Pu", "2d", 0, 0, 0.5], ["O", "4g", 0.2876, 0, 0], ["O", "4h", 0.3038, 0, 0.5], ["O", "8n", 0, 0.1834, 0.2313]], "relaxed_in": "r²SCAN", "starting_structure": "a calculated one from the Alexandria database"}, "ground_state": {"method": "r²SCAN", "program": "dft", "energy_above_hull_meV_per_atom": 89}, "notes_on_the_results": {"notes": ["By their coarse meshes of k-points, the list's energies can be several meV off.", "This is the lowest state found from 17 collinear starts. The list's distances and energies, per Mn or Pu atom, are from rougher runs with fewer k-points, on the structure to which parallel spins first relaxed. With the two compared states relaxed and with the full k-points, the best other state (spins opposed in none of the Mn–Pu pairs at 3.12 Å, half of Mn–Mn at 4.76 Å and all at 6.85 Å) lies 1.5 meV per Mn or Pu atom higher. The list leaves out further states, from +6.1 up."]}}